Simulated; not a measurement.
{"formula": "CdBeS2", "space_group": "Pna2_1", "property": "self-trapping of a carrier as a small polaron", "of": {"carrier": "electron"}, "method": {"name": "r²SCAN supercell at one k-point, searched from several distortions in PBEsol, with the carrier's self-interaction avoided by taking its energy from an orbital of the distorted, neutral cell and its forces from a run with a twentieth of it, and corrected for the cell's size", "program": "VASP 6.6.1, with our DFT code for the permittivities, and pydefect 0.10.1 for the correction", "known_error": "In 34 cases in oxides and halides, of which only three were free holes, it agreed with measurement on whether a carrier traps itself."}, "notes": ["A starting distortion around a single atom was calculated for Cd, and for no other element.", "The remaining notes are on the crystal's structure and ground state.", "The gap in r²SCAN is typically 20 to 30% too narrow, by our tests."], "values": {"trapping_energy_eV": 0.0}, "structure": {"cell": {"a": 6.443, "b": 7.657, "c": 6.196}, "sites": [["Cd", "4a", 0.0892, 0.1223, 0], ["Be", "4a", 0.0707, 0.6257, 0.0008], ["S", "4a", 0.0502, 0.596, 0.6592], ["S", "4a", 0.1111, 0.1543, 0.5927]], "relaxed_in": "r²SCAN", "starting_structure": "a calculated one from the Alexandria database"}, "ground_state": {"method": "r²SCAN", "program": "our DFT code", "energy_above_hull_meV_per_atom": 31, "magnetic_order": "none"}, "notes_on_the_results": {"notes": ["The supercell has 64 atoms, and its images lie 11.8 Å apart. In that cell, at one mean-value k-point, away from Γ, VASP relaxed two starting distortions with PBEsol, and then with r²SCAN the two lowest that stayed localised. In r²SCAN, at that k-point, the undistorted cell's lowest empty orbital is 61% on S and 35% on Cd, counting only what lies within spheres about the atoms, which would miss much of it if it is s-like. The electron's level is the energy of the lowest empty orbital of the distorted, neutral cell.", "A localised electron is only metastable, and costs 0.43 eV more than a free one at the conduction-band bottom. So the trapping energy is given as 0. Its level lies 0.43 eV below that edge, and the distortion costs 0.86 eV.", "31% of its orbital is on one Cd, with 33% in all on three S and 10% on another Cd nearby. The first Cd's 4 bonds to S, of 2.54 Å, lengthen by between 0.09 and 0.18 Å. The Cd moves 0.35 Å relative to those neighbours.", "These energies already include pydefect's correction for the cell's small size, mostly for the ions' polarisation beyond it. It lowers the electron's energy by 0.13 eV and deepens its level by 0.26 eV, but those parts depend on the supercell, and only the totals belong to the crystal. The correction uses a high-frequency permittivity of 5.1 to 5.4 by axis, and a static permittivity of 8.5 to 9.1 by axis."]}, "run_times": {"this_property": ["Our DFT code, r²SCAN single point (16 atoms, 36 k-points): 12 s on 4 vCPUs (AMD EPYC).", "Our DFT code, r²SCAN DFPT Γ-point phonons, permittivity and Born charges with their ground state (16 atoms, 36 k-points, further k-points of its own for the field's response): 2.8 min on 4 vCPUs (Intel Xeon 6975P-C).", "pydefect, finite-size charge corrections, 4 runs: 3 to 4 s each on 4 vCPUs (AMD EPYC), summing to 14 s."]}}